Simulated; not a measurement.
{"formula": "Sr4N2Br", "space_group": "R-3m", "property": "electric field gradients and quadrupole couplings", "method": {"name": "r²SCAN+rVV10", "program": "dft", "known_error": "In our tests on 74 crystals, 83 quadrupole couplings of various elements lay typically 10% from the measured ones, and within 25% four times in five, though small ones can be far off."}, "notes": ["The gradients are for atoms at rest. Vzz is the tensor's principal value of largest size. A coupling is the size of eQVzz/h, for the isotope's tabulated quadrupole moment Q (Stone, IAEA, INDC(NDS)-0833, 2021). A site's number counts its element's sites in the structure's order."], "caution": "Some of these results are doubtful; see the notes after them.", "structure": {"cell": {"a": 3.871, "c": 42.903}, "sites": [["Sr", "6c", 0, 0, 0.117], ["Sr", "6c", 0, 0, 0.2791], ["N", "6c", 0, 0, 0.4187], ["Br", "3a", 0, 0, 0]], "relaxed_in": "r²SCAN+rVV10", "starting_structure": "a calculated one from the Alexandria database"}, "values": {"sites": {"Sr1": {"Vzz_1e21_V_per_m2": 0.48, "asymmetry": 0.0, "isotope": "87Sr", "quadrupole_coupling_size_MHz": 3.52, "highest_NQR_line_MHz": 0.586}, "Sr2": {"Vzz_1e21_V_per_m2": 2.56, "asymmetry": 0.0, "isotope": "87Sr", "quadrupole_coupling_size_MHz": 18.9, "highest_NQR_line_MHz": 3.15}, "N": {"Vzz_1e21_V_per_m2": 0.97, "asymmetry": 0.0, "isotope": "14N", "quadrupole_coupling_size_MHz": 0.479, "highest_NQR_line_MHz": 0.359}, "Br": {"Vzz_1e21_V_per_m2": 7.33, "asymmetry": 0.0, "Vzz_axis": "along c", "isotope": "79Br", "quadrupole_coupling_size_MHz": 54.7, "highest_NQR_line_MHz": 27.3}}}, "ground_state": {"method": "r²SCAN+rVV10", "program": "dft", "energy_above_hull_meV_per_atom": 4, "magnetic_order": "none"}, "notes_on_the_results": {"notes": ["By Löwdin's projections, Br's p orbital along the axis of Vzz holds 1.75 electrons, and the two across it 1.81 each on average. These counts move charge from anions to cations, so they compare only between sites with like neighbours, and to about 0.03 electron. In our tests an imbalance of under 0.2 electron followed the gradient poorly.", "At Sr1, Sr2 and N, a coarser mesh of k-points may change the gradient by up to a quarter, or by 0.04 × 10²¹ V/m² where it is small."]}, "run_times": {"this_property": ["r²SCAN+rVV10 single point with electric field gradients, 2 runs (7 atoms): 10 s (1,323 k-points) and 11 s (2,312 k-points) on 16 vCPUs (Intel Xeon).", "r²SCAN+rVV10 single point (7 atoms, 675 k-points): 9 s on 4 vCPUs (AMD EPYC).", "Together these used 6.2 vCPU-minutes."]}}